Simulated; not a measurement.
{"formula": "Zr6FeAg2", "space_group": "P-62m", "property": "magnetocrystalline anisotropy and orbital moments", "method": {"name": "r²SCAN with spin–orbit coupling, in the projected form, by second variation, summed by tetrahedra", "program": "dft", "known_error": "On 20 ferromagnetic metals in our tests, given their measured structures and orders, it had the measured easy direction for 16 and the anisotropy constant within a factor of two for 10, but another order can reverse its sign. r²SCAN has no unique form for spins that can tilt. On 60 random magnets with small cells, in the DFT code but with smearing, older PAW data and coarser k-meshes, the spin–orbit part in its multicollinear form, which we trust less, differed from the projected form's by a median of 21%, and had the other sign for 6. In the projected form, second variation came within 10% of self-consistent runs for 56 of the 58 of those that had both."}, "notes": ["The anisotropy is for 0 K, and includes the dipolar energy. We haven't tested the orbital moments against measurements.", "An element's sites are numbered as they come in the structure.", "The remaining notes are on the crystal's structure and ground state.", "r²SCAN puts the magnetic metals Cr, Fe and Co too low in energy beside many of their compounds, so one that has been made can seem unstable, most of all where that element is among its competing phases.", "r²SCAN can give a metal moments that are too large, or that the real one lacks, and can choose the wrong order."], "caution": "The crystal's structure or ground state is in some doubt; see the notes after the results.", "structure": {"cell": {"a": 8.084, "c": 3.244}, "sites": [["Zr", "3f", 0.39, 0, 0], ["Zr", "3g", 0.7579, 0, 0.5], ["Fe", "1a", 0, 0, 0], ["Ag", "2d", "1/3", "2/3", 0.5]], "relaxed_in": "r²SCAN", "starting_structure": "a calculated one from the Alexandria database"}, "values": {"anisotropy_constant_MJ_per_m3": -0.03, "anisotropy_energy_meV_per_magnetic_atom": -0.034, "easy_plane_at_right_angles_to": "c", "direction_is_clear_of_the_k_point_error": true, "orbital_moments_μB": {"spins along c": {"Zr2": -0.004, "Fe": 0.018}, "spins along [120]": {"Zr2": -0.006, "Fe": 0.021}}}, "ground_state": {"method": "r²SCAN", "program": "dft", "energy_above_hull_meV_per_atom": 101, "magnetic_order": "antiferromagnetic", "kind_of_order_is_decided_in_this_method": false}, "notes_on_the_results": {"notes": ["In the calculated order, spins are parallel out to 6.49 Å, and opposed in 2/3 of the Fe–Fe pairs at 8.08 Å and in 2/3 at 8.71 Å. The real crystal's pattern can be another.", "Spin–orbit coupling is added to the collinear state by second variation. In r²SCAN the spin moments within atomic spheres are Zr2 ±0.10, Fe ±1.04 μB.", "The spins lie in the plane at right angles to c. Along c they cost 0.0343 meV per magnetic atom more, so K = −0.0299 MJ/m³, to within about 0.0084 from the k-points and how they are summed. The order has less symmetry than the crystal, and this is for the domain whose spins are reversed by the shortest step along [110] and kept by that along a.", "In meV per magnetic atom, the energy along [120] less that along c is made of −0.0295 from spin–orbit coupling in second variation with smearing, −0.0082 from removing the smearing and +0.0033 from the dipolar fields between the atoms (without a sample's shape). Half the change in each element's spin–orbit energy is Zr −0.0007, Fe −0.0230, Ag −0.0069. That splits what two elements cause together equally between them, and would add up to the first part if second order were exact.", "Orbital moments are means over a site's atoms, projected on orthogonalised (Löwdin) atomic orbitals, in second variation, and positive where parallel to the atom's spin.", "The dipolar part is summed over the spin density of the run without spin–orbit coupling. It leaves out each atom's field on itself, taking an atom to be all the points that lie nearest to it. With touching spheres as the atoms, it would be +0.0030 meV per magnetic atom, in place of +0.0033.", "In its projected form, r²SCAN sees the spin density only along the direction that is being tested, so a tilt of the spins away from that direction has no exchange field.", "The finest k-mesh has 960 points. The directions' energies are summed on it by tetrahedra, which have no smearing but converge more slowly with the k-mesh. The density, the spin and orbital moments and the elements' shares have a Gaussian smearing of 0.1 eV. The PAW data and the cutoff, of 561 eV, are the defaults of the DFT code.", "The remaining notes are on the crystal's structure and ground state.", "The magnetic order is undecided, since the lowest states are too close to rank with confidence.", "In its magnetic order, a distortion shifts atoms by up to 0.01 Å, which is averaged out in the structure that is given."]}, "run_times": {"this_property": ["r²SCAN single point (18 atoms, 120 k-points, spin-polarised): 1.7 min on 8 vCPUs (Intel Xeon).", "NumPy and SciPy, dipolar sum over the spin density: 16 s on 8 vCPUs (Intel Xeon).", "r²SCAN single point with force-theorem magnetic anisotropy, continued from the converged state (18 atoms, 120 k-points, 960-point k-mesh for the non-self-consistent bands, spin-polarised): 12 min on 8 vCPUs (Intel Xeon).", "Together these used 1.8 vCPU-hours."]}}